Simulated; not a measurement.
{"formula": "Fr2KYbI6", "space_group": "Fm-3m", "property": "altermagnetism and spin splitting", "method": {"name": "r²SCAN+rVV10", "program": "dft", "known_error": "Its classing of a given order agreed with a second analysis for all 137 antiferromagnets in our tests, so it is as sure as the calculated order and structure."}, "notes": ["These values belong to the calculated collinear order, which may well not be the real one, and another order would have others.", "In the calculated order, spins are opposed in half of the Yb–Yb pairs at 8.82 Å and in all at 12.47 Å. The real crystal's pattern can be another.", "The values leave out spin–orbit coupling.", "The remaining notes are on the crystal's structure and ground state.", "Nearly all the compounds of Fr from which the hull is built are copies of like elements' compounds, so a missing competing phase is likelier than usual.", "r²SCAN binds trivalent Yb too weakly, by about 0.6 eV for each Yb atom beyond its usual error, and divalent YbCl₂ by 0.4, in our tests against measurement. It also puts Yb's filled 4f levels too high, which narrows the gap of a compound of divalent Yb or closes it.", "Beside the open 4f shell of trivalent Ce, Eu or Yb, the gap in r²SCAN+rVV10 usually opens at the 4f levels, and was 4 to 8 times too narrow in our tests on five oxides.", "r²SCAN+rVV10 can choose the wrong magnetic order, or give one to a crystal that really has none."], "caution": "The crystal's structure or ground state is in some doubt; see the notes after the results.", "structure": {"cell": {"a": 12.474}, "sites": [["Fr", "8c", 0.25, 0.25, 0.25], ["K", "4a", 0, 0, 0], ["Yb", "4b", 0.5, 0.5, 0.5], ["I", "24e", 0.2618, 0, 0]], "relaxed_in": "r²SCAN+rVV10", "starting_structure": "a guess, made by putting other elements into another crystal's structure, with its cell estimated from like compounds, by learned potentials and a fit to DFT's volumes"}, "values": {"is_altermagnet": false, "largest_spin_moment_within_a_sphere_μB": 0.7}, "ground_state": {"method": "r²SCAN+rVV10", "program": "dft", "energy_above_hull_meV_per_atom": 35, "magnetic_order": "antiferromagnetic", "kind_of_order_is_decided_in_this_method": false}, "notes_on_the_results": {"notes": ["It isn't an altermagnet, since a translation takes one spin's atoms to the other's, which makes the two spins' bands the same at every k-point. None of the orders that were searched is one.", "The remaining notes are on the crystal's structure and ground state.", "The magnetic order is undecided, since the lowest states are too close to rank with confidence. The spins lie 8.8 Å or more apart and hardly couple, so they would be paramagnetic at all but the lowest temperatures.", "A distortion to a lower symmetry strains the crystal by up to 1.6% and shifts atoms by up to 0.01 Å, which is averaged out in the structure that is given."]}}